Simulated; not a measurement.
{"formula": "Mg2V2O7", "space_group": "P-1", "property": "point defect", "of": {"defect": "interstitial Mg"}, "method": {"name": "HSE06 supercell at one k-point, with the atoms relaxed from where r²SCAN left them after a search in PBEsol, and corrected for its size, with r²SCAN's changes of energy in a larger supercell of 176 atoms", "program": "VASP 6.6.1, with our DFT code for the band gap and the permittivities, and pydefect 0.10.1 for the correction", "known_error": "This sort of defect wasn't checked systematically, but donors' levels deeper than 0.1 eV were 0.3 eV from measured ones on average, and anion vacancies' 0.5 eV; those tests had no larger supercell and no relaxation in the hybrid."}, "notes": ["Charges from +2 to −2 were calculated, in a supercell of 88 atoms whose images lie 10.5 Å apart. There, at one mean-value k-point, away from Γ, VASP relaxed 68 defect structures with PBEsol, and then, with r²SCAN, the best at each charge that the defect held. A relaxation stops, often at its first step in the second functional, once it is predicted to gain under 4 meV more in the first or 8 meV in the second, and that gain is counted. One that runs out of steps may have up to 50 meV left. The size correction (after Kumagai and Oba) uses a static permittivity of 7.6 to 18.7 by axis.", "A charge more negative than 0 would be unusual for this defect, and isn't counted.", "Each charge's spin was chosen at a k-point that splits degenerate levels, and in PBEsol unless another came close there, so a higher one may be the true one. Only its likeliest places were calculated, so a lower one may have been missed. Only the nearest neighbours are listed, so longer bonds may be left out.", "In such a compound of V, HSE06's gap may be too wide as well as too narrow, and the levels' depths err with it.", "The remaining notes are on the crystal's structure and ground state.", "A real form can lie above another if it is made at high pressure or temperature. DFT can also misrank two forms, as r²SCAN puts rutile above anatase, and hcp Co above bcc.", "In our tests on thirteen oxides of pentavalent V, the gap in r²SCAN was from 13% narrower than the measured one to 30% wider, and more often wider."], "caution": "Some of these results are doubtful; see the notes after them.", "structure": {"cell": {"a": 4.93, "b": 5.407, "c": 10.593, "alpha": 101.01, "beta": 102.38, "gamma": 98.56}, "sites": [["Mg", "2i", 0.012, 0.2896, 0.084], ["Mg", "2i", 0.0738, 0.2869, 0.5832], ["V", "2i", 0.3575, 0.2905, 0.8634], ["V", "2i", 0.4621, 0.1524, 0.3598], ["O", "2i", 0.1325, 0.4599, 0.7863], ["O", "2i", 0.1925, 0.0784, 0.933], ["O", "2i", 0.2095, 0.0543, 0.4379], ["O", "2i", 0.2642, 0.6147, 0.5402], ["O", "2i", 0.2929, 0.5813, 0.0449], ["O", "2i", 0.317, 0.2636, 0.2345], ["O", "2i", 0.3981, 0.1193, 0.7096]], "relaxed_in": "r²SCAN", "starting_structure": "a measured one from the Crystallography Open Database"}, "values": {"host_band_gap_eV": 4.47, "stable_charges": null, "transition_levels": [{"charges": "+2/+1", "above_valence_band_eV": 2.36, "below_conduction_band_eV": 2.11}], "capture_of_a_carrier": {"charge_before": 1, "captures": "hole", "zero_phonon_line_eV": 2.36, "relaxation_energy_eV": 1.07, "mean_phonon_energy_meV": null, "huang_rhys_factor": null, "classical_barrier_to_nonradiative_capture_eV": null, "emission_peak_if_radiative_eV": 1.29, "emission_width_at_300_K_eV": 0.73}}, "ground_state": {"method": "r²SCAN", "program": "our DFT code", "energy_above_hull_meV_per_atom": 9, "magnetic_order": "none"}, "notes_on_the_results": {"notes": ["VASP then relaxed the perfect cell and five of the defect's structures in HSE06, on the same lattice. The perfect cell's atoms moved by up to 0.02 Å, which gained 0.27 eV, and the defect's structures were given the same moves beforehand. The valence-band top is the perfect cell's highest level, moved by r²SCAN's step from its k-point to the true top. The gap of 4.47 eV is HSE06's by our DFT code on r²SCAN's structure, plus the 0.15 eV by which relaxing widened it at the cell's k-point.", "The study in r²SCAN has these doubts. At a charge of −1, but for the move of the conduction-band bottom to HSE06's, electrons are bound hardly more deeply than in the perfect crystal, if at all, and may lie on the host. So that charge isn't counted. Whether a charge more negative than 0 is stable isn't known, since that turns on an energy that this method can't give. The hybrid started only from its structures, so a level beside a charge of −1 isn't settled here either.", "With r²SCAN, VASP also relaxed the states that are stable or nearly so in a larger supercell, of 176 atoms whose images lie 13.2 Å apart, and corrected them likewise. That changed their energies by +0.01 eV at +2, −0.03 eV at +1, −0.04 eV at 0 and +0.07 eV at −1. HSE06 wasn't run in that cell, and its energies at those charges are given the same changes. A still larger cell might move a level by up to as much again, either way.", "As the Fermi level rises through the gap, the defect's charge seems to go from +2 to +1, then −1. (+2/+1) lies 2.36 eV above the valence-band top and 2.11 eV below the conduction-band bottom. (+1/−1) isn't settled, and came out 3.16 eV above the valence-band top and 1.31 eV below the conduction-band bottom. It takes more than one electron at once, but there the charge 0 lies 0.01 eV higher, so near that a negative U isn't shown.", "Counting from the valence-band top, the study from r²SCAN's energies, in HSE06's gap of 4.32 eV on r²SCAN's structure, has (+2/+1) at 2.72 eV; (+1/0) at 3.45 eV; (0/−1) at 3.50 eV. Not all of that study's levels are settled.", "At a charge of +2, it has 4 O at 1.97 to 2.02 Å. At a charge of +1, with one unpaired electron and 89% of the atoms' spin on one V, it has 6 O at 2.05 to 2.16 Å. At a charge of −1, with three unpaired electrons and 90% of the atoms' spin on three V, it has 4 O at 1.91 to 2.11 Å.", "The defect's own relaxation in HSE06 gained 0.07 eV at +2, 0.03 eV at +1, 0.03 eV at 0, 0.05 eV at −1 and 0.87 eV at −2.", "At a charge of +1 the defect can capture a hole from the valence-band top, which frees 2.36 eV. The atoms then rearrange, by 13.8 amu^½ Å in mass-weighted distance, and give 1.07 eV to phonons, so the emission peaks at 1.29 eV. Of that relaxation, 0.27 eV is the correction for the cell's size, mostly for the ions' polarisation beyond it. The motion and its forces are only those within the cell. An atom moves by 1.5 Å or more, so that distance is too long if a like site lies nearer. By the forces that set off that motion, the phonons' mean energy is 82 meV, and so the Huang–Rhys factor is 13. That makes the band 0.70 eV wide at half its height in the cold, and 0.73 eV at 300 K. The two states' parabolas cross 0.39 eV up, which is the classical barrier to capture without light. Any error in HSE06's gap passes into these energies. One pair of parabolas doesn't describe so long a move, so the phonons' energy, the Huang–Rhys factor and the barrier can't be trusted. In our one test, HSE06 put the emission of C in GaN 0.6 eV too low.", "At a charge of −1 the defect has more electrons than its kind usually holds. The extra electrons may be trapped on the host's atoms beside it, and no run shows whether they would be lower if trapped far away.", "The remaining notes are on the crystal's structure and ground state.", "The crystal lies 9 meV per atom above another structure of this formula, a measured one (COD 9009746) in space group P2_1/c."]}, "run_times": {"this_property": ["Our DFT code, r²SCAN single point (22 atoms, 40 k-points): 23 s on 4 vCPUs (Intel Xeon).", "Our DFT code, HSE06 single point with band energies (22 atoms, 24 k-points, bands at 5 k-points): 97 s on 16 vCPUs (AMD EPYC).", "Our DFT code, r²SCAN single point with band energies (22 atoms, 84 k-points, bands at 4 k-points): 7 s on 16 vCPUs (AMD EPYC).", "Our DFT code, r²SCAN DFPT Γ-point phonons, permittivity and Born charges with their ground state (22 atoms, 40 k-points, further k-points of its own for the field's response): 5 s on one H100 GPU.", "pydefect, finite-size charge corrections, 61 runs: 2 to 4 s each on 4 vCPUs (AMD EPYC), summing to 2.3 min.", "Its runs, timed or not, include those on the perfect crystal, and the semilocal search for the defect's structures."]}}